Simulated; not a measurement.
{"formula": "Hf4MoIr3", "space_group": "I4/mmm", "property": "relaxed structure and formation energy", "method": {"name": "r²SCAN", "program": "dft", "known_error": "On alloys and other crystals with few anions or none in our tests, it missed measured formation enthalpies by 0.05 eV per atom and volumes by 1.5% on average. Its competing phases and elements may have used any of our builds. Put on one zero, their energies agreed within 0.13 meV per atom in nine of ten, but about one magnetic run in fifty ended in another state."}, "notes": ["A learned potential took the relaxation's first steps, and DFT finished it. No distortion of lower symmetry was looked for, except any that an order of spins or orbitals brings, so the crystal may be unstable against one.", "The values with spin–orbit coupling rest on a further run, with no atom moved. All the others leave it out.", "The hull is built from a list of measured and predicted phases of these elements, in the same method. Most of those were relaxed by a learned potential and then loosely by DFT, which in a few left the potential's cell as it was.", "In our tests the cohesive energies of 22 transition metals missed by 0.4 eV per atom on average, and a compound carries its elements' errors in proportion.", "The states at the Fermi level are averaged over about 0.1 eV.", "A label such as Ir1 counts that element's sites, in the structure's order.", "The formation energy is relative to hcp Hf, bcc Mo and fcc Ir.", "Our list of phases has no other structure of this formula, so none was compared."], "structure": {"cell": {"a": 4.656, "c": 12.85}, "sites": [["Hf", "8g", 0, 0.5, 0.125], ["Mo", "2a", 0, 0, 0], ["Ir", "2b", 0, 0, 0.5], ["Ir", "4e", 0, 0, 0.2509]], "relaxed_in": "r²SCAN", "before_relaxation": {"source": "a calculated one from the Alexandria database", "space_group": "I4/mmm", "cell": {"a": 4.665, "c": 12.926}, "sites": [["Hf", "8g", 0, 0.5, 0.1247], ["Mo", "2a", 0, 0, 0], ["Ir", "2b", 0, 0, 0.5], ["Ir", "4e", 0, 0, 0.2497]]}}, "values": {"formation_energy_eV_per_atom": -0.871, "energy_above_hull_meV_per_atom": 3, "cohesive_energy_eV_per_atom": 7.43, "band_gap_eV": 0.0, "states_at_fermi_level_per_eV_per_atom": 0.34, "unenhanced_sommerfeld_coefficient_mJ_per_K2_per_mol_of_atoms": 0.81, "density_g_per_cm3": 16.53, "volume_Å3_per_atom": 17.41, "magnetic_order": "none", "formation_energy_with_spin_orbit_eV_per_atom": -0.877, "band_gap_with_spin_orbit_eV": 0.0, "states_at_fermi_level_with_spin_orbit_per_eV_per_atom": 0.35, "dimensions_of_bonding": 3, "is_polar": false, "nearest_neighbours_Å": {"Hf–Ir": 2.82, "Hf–Mo": 2.83}, "neighbours": {"Hf": "6 Ir (2 at 2.82, 2 at 2.83 and 2 at 2.84 Å), 2 Mo at 2.83 Å and 6 Hf (2 at 3.21 and 4 at 3.29 Å)", "Mo": "8 Hf at 2.83 Å and 6 Ir (2 at 3.22 and 4 at 3.29 Å)", "Ir1": "8 Hf at 2.83 Å, 2 Ir at 3.20 Å and 4 Mo at 3.29 Å", "Ir2": "8 Hf (4 at 2.82 and 4 at 2.84 Å), 5 Ir (1 at 3.20 and 4 at 3.29 Å) and 1 Mo at 3.22 Å"}, "lowest_mixture_of_other_formulas": [{"formula": "Hf3MoIr2", "space_group": "P-3m1", "share_of_atoms": 0.75, "formation_energy_eV_per_atom": -0.814, "structure_is_by_analogy": true}, {"formula": "HfIr", "space_group": "Cmcm", "share_of_atoms": 0.25, "formation_energy_eV_per_atom": -1.053, "structure_is_by_analogy": true}], "energy_above_that_mixture_meV_per_atom": 3}, "notes_on_the_results": {"notes": ["The relaxed crystal is itself among the listed phases, one from Alexandria.", "No lower state came from starting with parallel or opposed spins."]}, "run_times": {"relaxation_and_ground_state": ["The learned potential PET-MAD, first guess at the structure, which DFT may not use (8 atoms): 10 s on 4 vCPUs (Intel Xeon).", "r²SCAN single point, 10 runs: from 8 s (8 atoms, 256 k-points, light settings) to 47 s (16 atoms, 128 k-points, spin-polarised, light settings) on 4 vCPUs (AMD EPYC), summing to 3.4 min.", "r²SCAN single point, 2 runs (16 atoms, 128 k-points, spin-polarised, light settings): 15 to 21 s each on 16 vCPUs (AMD EPYC).", "r²SCAN relaxation (8 atoms, 256 k-points, 5 steps): 18 s on 4 vCPUs (AMD EPYC).", "r²SCAN relaxation (8 atoms, 800 k-points, 4 steps): 14 s on 16 vCPUs (AMD EPYC).", "r²SCAN single point with band energies (8 atoms, 400 k-points, bands at 153 k-points): 32 s on 4 vCPUs (AMD EPYC).", "r²SCAN single point with density of states (8 atoms, 147 k-points, 1,176-point k-mesh for the density of states): 18 s on 4 vCPUs (AMD EPYC).", "r²SCAN+SOC single point with density of states (8 atoms, 147 k-points, 1,176-point k-mesh for the density of states): 22 s on 16 vCPUs (AMD EPYC).", "Together these used 38 vCPU-minutes."]}}